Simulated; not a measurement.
{"formula": "Ba2CoSbO6", "space_group": "I4/mmm", "property": "electric field gradients and quadrupole couplings", "method": {"name": "r²SCAN+U (U = 2.3 eV on Co)", "program": "dft", "known_error": "In our tests on 74 crystals, none a known magnet or with a U, 83 quadrupole couplings lay typically 10% from the measured ones, but small ones can be far off, and in four salts with nearly degenerate d orbitals Fe's Mössbauer splittings were mostly 1.6 to 3 times too large."}, "notes": ["The gradients are for atoms at rest. Vzz is the tensor's principal value of largest size. A coupling is the size of eQVzz/h, for the isotope's tabulated quadrupole moment Q (Stone, IAEA, INDC(NDS)-0833, 2021). A site's number counts its element's sites in the structure's order.", "Spin–orbit coupling is left out, which can move the gradients at and beside Sb. In our tests it moved some heavy elements' by next to nothing, and Bi's in Bi₂Se₃ by over half.", "The gradients are those of the magnetic state, whose order, uneven filling of the orbitals or slight distortion can give a site a gradient or an asymmetry that the structure's symmetry forbids. Where it makes a site's atoms differ, the largest is given. An NQR line leaves out the hyperfine field of that order, which would split it.", "The remaining notes are on the crystal's structure and ground state.", "In our tests on oxides, the gap in r²SCAN with a U missed measured ones by 0.5 eV on average, and was about as often too wide as too narrow.", "r²SCAN+U can choose the wrong magnetic order, or give one to a crystal that really has none."], "caution": "The crystal's structure or ground state is in some doubt; see the notes after the results.", "values": {"sites": {"Ba": {"Vzz_1e21_V_per_m2": -2.09, "asymmetry": 0.0, "isotope": "137Ba", "quadrupole_coupling_size_MHz": 11.9, "highest_NQR_line_MHz": 5.97}, "Co": {"Vzz_1e21_V_per_m2": 9.06, "asymmetry": 0.0, "isotope": "59Co", "quadrupole_coupling_size_MHz": 92.0, "highest_NQR_line_MHz": 19.7}, "Sb": {"Vzz_1e21_V_per_m2": 12.4, "asymmetry": 0.0, "Vzz_axis": "along c (towards a neighbouring O)", "isotope": "121Sb", "quadrupole_coupling_size_MHz": 163, "highest_NQR_line_MHz": 48.8}, "O1": {"Vzz_1e21_V_per_m2": 9.54, "asymmetry": 0.0, "isotope": "17O", "quadrupole_coupling_size_MHz": 5.9, "highest_NQR_line_MHz": 1.77}, "O2": {"Vzz_1e21_V_per_m2": 11.8, "asymmetry": 0.1, "isotope": "17O", "quadrupole_coupling_size_MHz": 7.28, "highest_NQR_line_MHz": 2.18}}}, "structure": {"cell": {"a": 5.831, "c": 7.86}, "sites": [["Ba", "4d", 0, 0.5, 0.25], ["Co", "2a", 0, 0, 0], ["Sb", "2b", 0, 0, 0.5], ["O", "4e", 0, 0, 0.2395], ["O", "8h", 0.2599, 0.2599, 0]], "relaxed_in": "r²SCAN+U (U = 2.3 eV on Co)", "starting_structure": "a calculated one from the Alexandria database"}, "ground_state": {"method": "r²SCAN+U", "program": "dft", "energy_above_hull_meV_per_atom": 10, "magnetic_order": "antiferromagnetic", "kind_of_order_is_decided_in_this_method": false}, "notes_on_the_results": {"notes": ["By Löwdin's projections, Sb's p orbital along the axis of Vzz holds 0.59 electrons, and the two across it 0.60 each on average. These counts move charge from anions to cations, so they compare only between sites with like neighbours, and to about 0.03 electron. In our tests an imbalance of under 0.2 electron followed the gradient poorly.", "The remaining notes are on the crystal's structure and ground state.", "The crystal lies 10 meV per atom above another structure of this formula, one built by analogy with a form of Ba₂CoIrO₆, in space group C2/m.", "The electrons with a U may settle in several states, and this is the lowest that a search found in this cell."]}, "run_times": {"this_property": ["r²SCAN+U single point with electric field gradients (20 atoms, 150 k-points, spin-polarised): 20 s on 16 vCPUs (AMD EPYC).", "r²SCAN+U single point (20 atoms, 150 k-points, spin-polarised): 20 s on 16 vCPUs (AMD EPYC).", "Together these used 11 vCPU-minutes."]}}